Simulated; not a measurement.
{"material": "amorphous Sb₃₁As₁₉Se₅₀", "nominal_atomic_percent": {"As": 19.0, "Sb": 31.0, "Se": 50.0}, "how_its_cells_were_made": "A learned potential (a NEP) cooled 6 melts of about 100 atoms (starting temperature 1200 K) at 0.7 K/ps, under 0.3 GPa, and another, PET-MAD, annealed them. VASP, in r²SCAN+rVV10 without spin, then relaxed each glass's atoms and volume at 0 K. The melts were cooled under a load, which was chosen to bring six trial glasses near their measured densities. So fast a quench leaves more disorder than a real glass has, and the composition may really crystallise or unmix.", "cell": "Number 3 of 6. One cell's values scatter about the glass's.", "atoms_in_the_cell": {"As": 19, "Sb": 31, "Se": 50}, "structure": {"method": "A learned potential's quench, last relaxed in r²SCAN+rVV10 by our DFT code.", "cubic_cell_side_angstrom": 14.443, "positions_angstrom": {"As": [[12.92, 12.52, 4.06], [12.46, 3.66, 4.14], [4.02, 11.09, 7.34], [13.32, 1.27, 4.54], [5.01, 1.91, 11.53], [8.91, 10.71, 6.46], [5.56, 13.07, 7.92], [7.23, 12.04, 9.41], [7.01, 12.34, 0.3], [1.87, 7.83, 0.54], [0.03, 5.11, 4.13], [8.92, 10.73, 0.06], [14.28, 6.69, 14.28], [6.75, 9.62, 9.09], [2.36, 9.37, 13.11], [5.3, 0.44, 13.54], [0.88, 8.78, 11.24], [13.35, 8.26, 12.63], [7.21, 13.62, 12.65]], "Sb": [[5.73, 0.08, 4.31], [11.13, 1.57, 7.93], [2.08, 3.6, 9.67], [0.45, 1.08, 13.44], [10.84, 9.0, 9.44], [11.78, 12.5, 8.01], [9.01, 4.5, 5.84], [0.88, 11.43, 14.02], [11.63, 10.15, 3.94], [8.16, 14.36, 1.7], [2.07, 9.73, 5.24], [1.67, 13.96, 3.21], [0.74, 4.92, 11.93], [12.56, 7.5, 1.74], [11.82, 13.25, 0.35], [7.36, 7.27, 3.23], [9.78, 4.88, 1.64], [5.73, 8.95, 12.62], [1.11, 13.75, 6.94], [3.74, 5.88, 0.13], [9.47, 6.31, 11.9], [4.56, 10.8, 2.38], [6.31, 6.52, 9.36], [1.7, 3.06, 2.19], [11.03, 2.09, 12.01], [1.82, 4.47, 6.01], [6.13, 3.59, 3.4], [7.92, 3.17, 9.61], [3.35, 0.03, 10.38], [12.36, 6.11, 11.3], [13.73, 7.3, 5.52]], "Se": [[8.88, 6.12, 9.23], [9.02, 10.74, 4.05], [6.88, 9.38, 6.69], [6.16, 5.71, 4.95], [11.64, 4.36, 6.27], [10.28, 0.89, 0.5], [11.61, 3.37, 9.78], [4.21, 8.81, 3.96], [7.13, 13.26, 6.12], [5.42, 8.73, 0.79], [4.37, 9.63, 9.25], [0.17, 4.06, 7.98], [8.29, 9.52, 12.51], [2.2, 6.81, 10.81], [13.65, 14.2, 8.68], [12.57, 7.16, 8.97], [5.66, 4.12, 8.71], [13.79, 1.03, 2.18], [8.58, 2.15, 7.29], [9.84, 6.51, 3.8], [10.26, 14.16, 9.53], [1.89, 11.35, 2.1], [2.05, 11.9, 8.51], [12.55, 10.91, 9.88], [10.42, 11.9, 13.06], [3.51, 5.01, 2.63], [2.99, 1.25, 8.11], [0.31, 8.68, 3.59], [13.0, 3.12, 13.38], [12.08, 10.03, 1.4], [13.08, 13.84, 12.6], [10.61, 9.03, 6.84], [7.29, 5.59, 1.21], [2.4, 13.2, 13.12], [1.77, 2.17, 4.7], [3.24, 0.93, 1.71], [6.81, 1.8, 0.47], [8.79, 2.88, 3.84], [3.74, 12.91, 4.77], [9.18, 3.88, 12.82], [5.27, 2.26, 5.56], [1.07, 1.34, 10.87], [2.61, 3.76, 13.53], [6.06, 6.37, 12.0], [13.93, 11.61, 6.06], [11.27, 14.18, 4.67], [1.53, 7.74, 6.87], [10.5, 7.02, 0.22], [6.7, 0.91, 10.13], [5.76, 12.17, 11.32]]}}, "density": {"method": "The volume that VASP's r²SCAN+rVV10 gave after the learned potential's quench.", "known_error": "It was about 4% under the measured density in 32 chalcogenide glasses and films.", "g_per_cm3": 5.04}, "thermal_conductivity": {"method": "Calculated by the harmonic theory of Allen and Feldman, in r²SCAN+rVV10 without spin, by our plane-wave PAW DFT code. That relaxed the cell's atoms again at its volume, to 0.003 eV/Å, and found its force constants by perturbation theory, at 300 eV and Γ. They were interpolated to 4×4×4 wavevectors, with the long-ranged forces of the Born charges. A mode's diffusivity sums its couplings to the others by the heat flux, and we gave that sum's delta function a Gaussian's standard deviation of 0.34 meV, which is four spacings of the lower half of the modes. The modes have Bose–Einstein statistics, and the structure is frozen at every temperature. Anharmonicity, the long free paths of sound waves, any electrons' heat and a film's interfaces are left out.", "known_error": "It usually reads low, and it failed its check on changes. For about 35 chalcogenide glasses and films at room temperature, it gave a median of about 0.75 of the measured value, and 0.6 to 1.15 for eight in ten. Most bulk selenides read about 0.7, as did Ge₂Sb₂Te₅, the best-measured film, while one laboratory's films and two Te-rich glasses mostly read high. It followed the changes among bulk Ge–Ga–Se glasses, but among like tellurides it did worse than assuming none. Other temperatures are unchecked, and many such glasses soften or crystallise below 600 K.", "at_300_k_w_per_m_k": 0.17, "along_x_y_and_z_at_300_k_w_per_m_k": [0.171, 0.189, 0.15], "by_temperature_w_per_m_k": {"100 K": 0.154, "150 K": 0.163, "200 K": 0.167, "250 K": 0.169, "300 K": 0.17, "400 K": 0.171, "500 K": 0.172, "600 K": 0.172}}, "dielectric_response": {"method": "Perturbation theory in r²SCAN+rVV10 by our DFT code, on one shifted k-point, with the ions' part from the harmonic modes at Γ. One soft mode can dominate that part in a cell.", "known_error": "These weren't checked against measurements, and defect levels in a quenched cell's gap can inflate them. In 99 chalcogenide cells the electronic constant was a median 6% above that of a method in VASP, and the static one 9%. In this cell, the program warned that the k-points may be too few for this response.", "electronic_dielectric_constant": 12.1, "static_dielectric_constant": 25.1, "mean_born_charges_e": {"As": 0.5, "Sb": 2.98, "Se": -2.04}}, "run_times": ["r²SCAN+rVV10 relaxation, perturbation theory with a field and Allen–Feldman sums in our DFT code (100 atoms): 1,040 s on 16 vCPUs (AMD EPYC)."]}